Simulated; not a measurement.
{"material": "amorphous Zr₀.₆Si₀.₄O₂ on monolayer WSe₂", "family": "amorphous insulators on monolayer channels", "design": {"channel": "WSe2", "host": "Zr", "guest": "Si", "share": 0.4, "nitrogen": 0}, "what": "one cell of amorphous Zr₀.₆Si₀.₄O₂", "formula": "Zr21O70Si14", "method": "Quenched from the melt with the learned potential PET-MAD, which also gave the vibrations, and relaxed with its cell in r²SCAN (our DFT code). The gap with vibrations is from one snapshot, so its difference from the gap at rest is noisy. A gap is at Γ. It passes over one filled level for every 20 anions, and up to as many empty ones that are spread over fewer than ten atoms. The optical permittivity is from r²SCAN in VASP.", "check_against_measurements": {"summary": "This method failed its check, against 20 barriers for holes by photoemission on MoS₂ and WS₂ of one or more layers. A change of insulator was 1.31 eV off (root mean square), where 0.5 was allowed and predicting no change gives 1.28. The values were 1.0 eV off, and the worst, one each of TiO₂ and ZnO, 2.5 eV. Three changes of channel on silica were 0.95 eV off, against 0.57. Six conduction edges by internal photoemission were from 0.4 eV too low to 1.4 eV too high. These figures are from before hydrogen was tethered to the anions in the melt. The channel's gap, which the barrier for electrons subtracts, is unchecked, as are the density, the permittivity and the bonds.", "properties": {}}, "caveats": ["By our own rule, a cell is partly crystallised if its cations' strongest Bragg peak is over half a perfect crystal's. Glassy ones have 0.15 to 0.4 of it, and some lie between.", "The hybrid's gaps of these glasses can miss those of real films by about 2 eV either way. Silica's is 9.9 eV against a measured 8.9 (Afanas'ev and Stesmans, 2000)."], "quench_ps": 13.8, "partly_crystallised": false, "density_g_cm3": 3.832, "optical_permittivity_zz": 3.357, "gap_ev": {"r2scan": 4.494, "hse06": 5.63, "dielectric_dependent_pbe0": 6.881, "dielectric_dependent_pbe0_with_vibrations": 6.542}, "cations": {"Si": {"anions_around": 4.071, "median_bond_angstrom": 1.628}, "Zr": {"anions_around": 6.19, "median_bond_angstrom": 2.115}}, "largest_force_left_ev_angstrom": 0.05, "structure_from_learned_potential": {"lattice_angstrom": [[11.449, 0.0, 0.0], [0.0, 11.449, 0.0], [0.0, 0.0, 11.449]], "sites_fractional": [["Zr", 0.0794, 0.3147, 0.9277], ["O", 0.2223, 0.1954, 0.2769], ["Zr", 0.3945, 0.5854, 0.7909], ["Zr", 0.5573, 0.7151, 0.5865], ["Si", 0.2684, 0.8573, 0.9573], ["O", 0.4558, 0.3186, 0.4621], ["O", 0.4258, 0.6374, 0.1423], ["Zr", 0.9745, 0.9215, 0.8971], ["Zr", 0.1401, 0.2021, 0.439], ["O", 0.6534, 0.1965, 0.314], ["Zr", 0.4501, 0.2808, 0.6353], ["O", 0.6032, 0.4915, 0.2606], ["O", 0.4256, 0.4067, 0.7905], ["O", 0.8451, 0.0612, 0.289], ["O", 0.2718, 0.5984, 0.3762], ["O", 0.5445, 0.9104, 0.9594], ["O", 0.7933, 0.5429, 0.0943], ["Si", 0.147, 0.4703, 0.6814], ["O", 0.2588, 0.2971, 0.0425], ["O", 0.2272, 0.5773, 0.7324], ["O", 0.4062, 0.7528, 0.4716], ["Zr", 0.6508, 0.8131, 0.8461], ["O", 0.6986, 0.7137, 0.1988], ["Si", 0.0624, 0.5817, 0.0867], ["Si", 0.3351, 0.9038, 0.7104], ["O", 0.5947, 0.8899, 0.4761], ["Zr", 0.6487, 0.9922, 0.6047], ["O", 0.2494, 0.999, 0.6551], ["O", 0.5564, 0.4218, 0.0197], ["O", 0.9725, 0.6974, 0.0764], ["O", 0.6839, 0.8277, 0.6733], ["O", 0.3483, 0.5085, 0.9631], ["O", 0.9893, 0.0925, 0.4493], ["O", 0.9226, 0.0212, 0.0252], ["Si", 0.9008, 0.4412, 0.7365], ["O", 0.0609, 0.2033, 0.619], ["O", 0.8175, 0.9874, 0.5123], ["Zr", 0.8482, 0.6266, 0.951], ["Si", 0.6905, 0.4494, 0.5949], ["O", 0.1491, 0.7727, 0.5164], ["O", 0.8278, 0.8448, 0.3321], ["O", 0.5315, 0.7012, 0.7799], ["Si", 0.9014, 0.9757, 0.3884], ["Si", 0.7272, 0.109, 0.2323], ["O", 0.0374, 0.5076, 0.9707], ["Zr", 0.4282, 0.3287, 0.9506], ["O", 0.4557, 0.1246, 0.0089], ["O", 0.947, 0.335, 0.8139], ["Si", 0.3236, 0.6186, 0.046], ["O", 0.2754, 0.2276, 0.563], ["O", 0.0125, 0.524, 0.2058], ["O", 0.3254, 0.7229, 0.944], ["O", 0.2185, 0.8206, 0.2994], ["Zr", 0.1245, 0.4972, 0.3492], ["Zr", 0.4788, 0.9757, 0.103], ["O", 0.1302, 0.8546, 0.9353], ["O", 0.1774, 0.3564, 0.7609], ["O", 0.4202, 0.2938, 0.1998], ["O", 0.9683, 0.9877, 0.7393], ["O", 0.013, 0.5122, 0.6887], ["Zr", 0.2721, 0.6534, 0.5552], ["O", 0.6702, 0.6714, 0.9563], ["O", 0.1806, 0.4889, 0.543], ["O", 0.4333, 0.5804, 0.6165], ["Zr", 0.4869, 0.0648, 0.838], ["Si", 0.8732, 0.1548, 0.0257], ["O", 0.8217, 0.4048, 0.6247], ["O", 0.0263, 0.9102, 0.3663], ["O", 0.5995, 0.3657, 0.6548], ["O", 0.5326, 0.1263, 0.6334], ["O", 0.6107, 0.67, 0.4065], ["Zr", 0.8791, 0.6765, 0.2419], ["O", 0.3174, 0.9095, 0.0774], ["Si", 0.1069, 0.7985, 0.3855], ["Si", 0.714, 0.1528, 0.8076], ["O", 0.6643, 0.4336, 0.4524], ["Si", 0.2759, 0.2944, 0.1889], ["O", 0.6765, 0.5884, 0.6115], ["Zr", 0.6483, 0.839, 0.3137], ["O", 0.8411, 0.8021, 0.886], ["O", 0.1961, 0.627, 0.1058], ["O", 0.3265, 0.9391, 0.8541], ["Zr", 0.3628, 0.7335, 0.3037], ["O", 0.8249, 0.5301, 0.8153], ["O", 0.2275, 0.4187, 0.2362], ["Zr", 0.2019, 0.161, 0.7192], ["O", 0.7617, 0.1717, 0.1114], ["O", 0.3687, 0.1918, 0.794], ["O", 0.0328, 0.6828, 0.3455], ["O", 0.1173, 0.1551, 0.8711], ["O", 0.8196, 0.1677, 0.8947], ["O", 0.6406, 0.9972, 0.2049], ["O", 0.3153, 0.7682, 0.6952], ["Si", 0.6775, 0.5497, 0.3699], ["O", 0.4828, 0.8528, 0.2409], ["O", 0.4768, 0.9289, 0.7016], ["Zr", 0.9241, 0.1009, 0.6181], ["O", 0.595, 0.2156, 0.8494], ["O", 0.7623, 0.1549, 0.6729], ["O", 0.8148, 0.5652, 0.3536], ["Zr", 0.5403, 0.3267, 0.3226], ["O", 0.0638, 0.3441, 0.4042], ["O", 0.6686, 0.0123, 0.8041], ["Zr", 0.6188, 0.5675, 0.0932], ["O", 0.9724, 0.2496, 0.0484]]}, "structure_after_r2scan": {"lattice_angstrom": [[11.531, 0.33, -0.029], [0.33, 11.246, 0.037], [-0.029, 0.037, 11.467]], "sites_fractional": [["Zr", 0.0813, 0.3082, 0.935], ["O", 0.226, 0.1933, 0.2768], ["Zr", 0.3925, 0.5917, 0.7949], ["Zr", 0.5568, 0.7125, 0.5886], ["Si", 0.266, 0.8659, 0.958], ["O", 0.4524, 0.3328, 0.4621], ["O", 0.4186, 0.6345, 0.1482], ["Zr", 0.9662, 0.912, 0.8954], ["Zr", 0.1435, 0.1982, 0.4391], ["O", 0.6462, 0.1949, 0.3145], ["Zr", 0.4495, 0.2872, 0.6341], ["O", 0.609, 0.4914, 0.2601], ["O", 0.4253, 0.4082, 0.7895], ["O", 0.8408, 0.0624, 0.2867], ["O", 0.281, 0.5998, 0.3815], ["O", 0.5408, 0.9098, 0.9585], ["O", 0.7914, 0.5115, 0.0785], ["Si", 0.1478, 0.4753, 0.6825], ["O", 0.2531, 0.2974, 0.0451], ["O", 0.2235, 0.5826, 0.7331], ["O", 0.4077, 0.7579, 0.4775], ["Zr", 0.6496, 0.8085, 0.8452], ["O", 0.7119, 0.7087, 0.1994], ["Si", 0.0601, 0.5838, 0.0896], ["Si", 0.3362, 0.9051, 0.7116], ["O", 0.5978, 0.8963, 0.4717], ["Zr", 0.6538, 0.9906, 0.6021], ["O", 0.2508, 0.0009, 0.6476], ["O", 0.5554, 0.415, 0.0205], ["O", 0.9609, 0.6988, 0.0816], ["O", 0.6818, 0.8214, 0.6713], ["O", 0.3474, 0.5088, 0.9648], ["O", 0.9865, 0.0931, 0.4503], ["O", 0.9119, 0.0188, 0.019], ["Si", 0.9042, 0.4393, 0.733], ["O", 0.0606, 0.2017, 0.6176], ["O", 0.8205, 0.9903, 0.5144], ["Zr", 0.8488, 0.6154, 0.953], ["Si", 0.6937, 0.4387, 0.5928], ["O", 0.1553, 0.7874, 0.5167], ["O", 0.8271, 0.8438, 0.34], ["O", 0.5331, 0.6958, 0.7825], ["Si", 0.9011, 0.9805, 0.3898], ["Si", 0.7214, 0.1096, 0.2275], ["O", 0.033, 0.509, 0.9744], ["Zr", 0.4299, 0.3264, 0.9498], ["O", 0.452, 0.1293, 0.0055], ["O", 0.954, 0.3331, 0.8145], ["Si", 0.3203, 0.6199, 0.0495], ["O", 0.2742, 0.2304, 0.5584], ["O", 0.0173, 0.527, 0.2107], ["O", 0.3264, 0.7271, 0.9482], ["O", 0.2219, 0.8213, 0.2966], ["Zr", 0.1338, 0.5005, 0.3556], ["Zr", 0.4746, 0.9784, 0.1024], ["O", 0.1291, 0.8588, 0.9369], ["O", 0.1787, 0.3584, 0.7624], ["O", 0.4208, 0.288, 0.1977], ["O", 0.9614, 0.9894, 0.7426], ["O", 0.0106, 0.5121, 0.6823], ["Zr", 0.2754, 0.6561, 0.5578], ["O", 0.6705, 0.6706, 0.9622], ["O", 0.1852, 0.4932, 0.5452], ["O", 0.4348, 0.5792, 0.6206], ["Zr", 0.4859, 0.0632, 0.8362], ["Si", 0.865, 0.1585, 0.0223], ["O", 0.8266, 0.3922, 0.6252], ["O", 0.0232, 0.9112, 0.3522], ["O", 0.603, 0.3587, 0.6523], ["O", 0.5307, 0.1252, 0.6314], ["O", 0.6107, 0.6689, 0.4042], ["Zr", 0.8858, 0.6819, 0.2555], ["O", 0.315, 0.9199, 0.0762], ["Si", 0.1129, 0.803, 0.384], ["Si", 0.7074, 0.1537, 0.8062], ["O", 0.6717, 0.4258, 0.45], ["Si", 0.2773, 0.2927, 0.1893], ["O", 0.6772, 0.5805, 0.6091], ["Zr", 0.6491, 0.8378, 0.3117], ["O", 0.837, 0.7951, 0.8834], ["O", 0.1899, 0.6306, 0.1008], ["O", 0.3222, 0.9446, 0.8529], ["Zr", 0.3703, 0.7333, 0.308], ["O", 0.8249, 0.5331, 0.8083], ["O", 0.2341, 0.422, 0.2386], ["Zr", 0.2037, 0.166, 0.7173], ["O", 0.7546, 0.1776, 0.1093], ["O", 0.3674, 0.1939, 0.7888], ["O", 0.0435, 0.6827, 0.3551], ["O", 0.1268, 0.1519, 0.8718], ["O", 0.8097, 0.18, 0.8924], ["O", 0.6402, 0.9973, 0.1989], ["O", 0.3173, 0.7673, 0.7021], ["Si", 0.6843, 0.5453, 0.3693], ["O", 0.4839, 0.8538, 0.2409], ["O", 0.4764, 0.9253, 0.7052], ["Zr", 0.9221, 0.1077, 0.6184], ["O", 0.5849, 0.2163, 0.8478], ["O", 0.7559, 0.1536, 0.6727], ["O", 0.8204, 0.5612, 0.3566], ["Zr", 0.5347, 0.3325, 0.3216], ["O", 0.0702, 0.3487, 0.4068], ["O", 0.6688, 0.0108, 0.8055], ["Zr", 0.6266, 0.5544, 0.0894], ["O", 0.9668, 0.2458, 0.0463]]}, "run_times": ["r²SCAN and HSE06 on the channel in our DFT code, 2 runs (3 to 12 atoms): 24 to 45 s each on 16 vCPUs (AMD EPYC, Intel Xeon).", "melt, quench and vibrations of the glass with PET-MAD, 6 runs (105 atoms): 1,181 to 1,304 s each on 4 vCPUs (Intel Xeon).", "r²SCAN relaxation of the glass in our DFT code, 6 runs (105 atoms): 92 to 478 s each on 16 vCPUs (AMD EPYC, Intel Xeon).", "levels of the glass in our DFT code, once with HSE06 and twice with dielectric-dependent PBE0, 6 runs (105 atoms): 206 to 408 s each on 16 vCPUs (AMD EPYC, Intel Xeon).", "melt and quench of the film with PET-MAD, 16 runs (138 atoms): 1,453 to 2,209 s each on 4 vCPUs (AMD EPYC, Intel Xeon).", "relaxation of the sheet on the film with PET-MAD and D3, 16 runs (174 atoms): 451 to 683 s each on 4 vCPUs (AMD EPYC).", "r²SCAN+rVV10 relaxation of the stack in our DFT code, 16 runs (174 atoms): 61 to 238 s each on 16 vCPUs (AMD EPYC, Intel Xeon)."]}